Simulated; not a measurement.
{"formula": "ZrO", "space_group": "P-62m", "property": "core-level binding energy in X-ray photoemission", "of": {"line": "O 1s"}, "method": {"name": "HSE06 without the valence electrons' spin–orbit coupling, with a core electron taken out of one atom in a supercell of 54 atoms, and the valence electrons relaxed (ΔSCF)", "program": "The DFT code for the core holes in HSE06, with its own PAW data, and the DFT code for the rest", "known_error": "In our tests without moments, this calculation in HSE06 missed 25 measured lines of B to Ti by 0.45 eV on average, mostly on the low side. None of those tests took the electron out of a crystal that is treated as having no gap, as is done here."}, "notes": ["The energies are the calculation's own, with no measured line to set their scale. In the supercell, the DFT code's search for a lower state of the electrons was off. Satellites, vibrations and surfaces are left out."], "caution": "The crystal's structure or ground state is in some doubt; see the notes after the results.", "values": {"binding_energy_from_the_fermi_level_eV": 531.11, "counted_from": "the Fermi level"}, "structure": {"cell": {"a": 5.283, "c": 3.195}, "sites": [["Zr", "1a", 0, 0, 0], ["Zr", "2d", "1/3", "2/3", 0.5], ["O", "3f", 0.4058, 0, 0]], "relaxed_in": "r²SCAN", "starting_structure": "a calculated one from the Materials Cloud three-dimensional crystals database, as copied in the data set Massive Atomic Diversity"}, "ground_state": {"method": "r²SCAN", "program": "dft", "energy_above_hull_meV_per_atom": 0, "magnetic_order": "none"}, "notes_on_the_results": {"notes": ["The same calculation in plain r²SCAN gives 531.90 eV. Part of that difference is the core's own, and alike in all of the element's crystals.", "In rigid bands the hole's electron would lie 0.66 eV above the Fermi level on average, so it was taken out of the supercell. The charged supercell's potential is aligned by the far atoms, with no other correction for its images. The crystal may not screen that charge fully, which would leave the energy a little too low. We haven't tested the supercell's size in HSE06.", "The remaining notes are on the crystal's structure and ground state.", "The ground state's bands, in r²SCAN, touch or overlap only slightly, and that functional can close a real gap."]}, "run_times": {"this_property": ["HSE06 single point (6 atoms, 576 k-points): 56 s on 16 vCPUs (AMD EPYC).", "r²SCAN single point (6 atoms, 576 k-points): 7 s on 4 vCPUs (AMD EPYC).", "HSE06 ΔSCF core-level binding energy from a ground state and a spin-polarised core-hole run (54 atoms, 4×4×4 k-mesh): 13 min on 16 vCPUs (Intel Xeon).", "r²SCAN ΔSCF core-level binding energy from a ground state and a spin-polarised core-hole run (54 atoms, 4×4×4 k-mesh): 2.4 min on 16 vCPUs (Intel Xeon).", "Together these used 4.4 vCPU-hours."]}}